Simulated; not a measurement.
{"formula": "Na2In2Te3Se", "space_group": "C2", "property": "electric field gradients and quadrupole couplings", "method": {"name": "r²SCAN+rVV10", "program": "dft", "known_error": "In our tests on 74 crystals, 83 quadrupole couplings of various elements lay typically 10% from the measured ones, and within 25% four times in five, though small ones can be far off."}, "notes": ["The gradients are for atoms at rest. Vzz is the tensor's principal value of largest size. A coupling is the size of eQVzz/h, for the isotope's tabulated quadrupole moment Q (Stone, IAEA, INDC(NDS)-0833, 2021). A site's number counts its element's sites in the structure's order.", "Spin–orbit coupling is left out, which can move the gradients at and beside In and Te. In our tests it moved some heavy elements' by next to nothing, and Bi's in Bi₂Se₃ by over half.", "The remaining notes are on the crystal's structure and ground state.", "The gap in r²SCAN+rVV10 is typically 20 to 30% too narrow, by our tests.", "With spin–orbit coupling a gap in r²SCAN+rVV10 is usually too narrow, so it needn't be nearer the real one than the gap without."], "values": {"sites": {"Na": {"Vzz_1e21_V_per_m2": 0.9, "asymmetry": 0.5, "isotope": "23Na", "quadrupole_coupling_size_MHz": 2.27, "highest_NQR_line_MHz": 1.18}, "In": {"Vzz_1e21_V_per_m2": 5.04, "asymmetry": 0.08, "Vzz_axis": "at 63° to its shortest bond (to Se)", "isotope": "115In", "quadrupole_coupling_size_MHz": 94.1, "highest_NQR_line_MHz": 15.7}, "Te1": {"Vzz_1e21_V_per_m2": -37.4, "asymmetry": 0.69}, "Te2": {"Vzz_1e21_V_per_m2": -34.0, "asymmetry": 0.73}, "Se": {"Vzz_1e21_V_per_m2": -22.8, "asymmetry": 0.71}}}, "structure": {"cell": {"a": 12.812, "b": 7.23, "c": 7.106, "beta": 121.77}, "sites": [["Na", "4c", 0.1077, 0, 0.8446], ["In", "4c", 0.1226, 0.4741, 0.3801], ["Te", "2a", 0, 0.6924, 0], ["Te", "4c", 0.249, 0.7262, 0.7238], ["Se", "2b", 0, 0.2714, 0.5]], "relaxed_in": "r²SCAN+rVV10", "starting_structure": "a calculated one from the Open Quantum Materials Database"}, "ground_state": {"method": "r²SCAN+rVV10", "program": "dft", "energy_above_hull_meV_per_atom": 29, "magnetic_order": "none"}, "notes_on_the_results": {"notes": ["Among the atoms of In, Vzz lies along 2 different directions.", "By Löwdin's projections, In's p orbital along the axis of Vzz holds 0.54 electrons, and the two across it 0.58 each on average. These counts move charge from anions to cations, so they compare only between sites with like neighbours, and to about 0.03 electron. In our tests an imbalance of under 0.2 electron followed the gradient poorly."]}, "run_times": {"this_property": ["r²SCAN+rVV10 single point with electric field gradients (8 atoms, 144 k-points): 48 s on 4 vCPUs (Intel Xeon).", "r²SCAN+rVV10 single point (8 atoms, 144 k-points): 74 s on 4 vCPUs (Intel Xeon).", "Together these used 8.1 vCPU-minutes."]}}